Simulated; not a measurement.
{"formula": "CaFeOSe", "space_group": "Cmc2_1", "property": "surface energy and band edges", "of": {"face": "(0 1 0)", "termination": "Ca, with Se at 0.19 Å beneath it as cut"}, "method": {"name": "r²SCAN on a slab, with HSE06 for the band edges that are marked so", "program": "dft", "known_error": "Magnets with a gap are untested, and on ten faces of other crystals ionisation energies were on average 0.8 eV too low in r²SCAN and 0.4 eV off in HSE06, and up to 1.7 and 1.1 too low."}, "notes": ["The slab was started in the crystal's magnetic order, and no other was tried at the face.", "The band edges are the crystal's own, and leave out the face's states in the gap.", "The moments are sizes, for each element's outermost atoms, however deep those lie. Each is within a sphere whose radius is about 0.4 of its atom's shortest bond, so a change in that bond at the face changes the value by that alone.", "The cut breaks 17.4 Ca–Se (3.04 Å) bonds per nm², for the two new faces together.", "The slab's atoms weren't shaken in DFT, so any distortion that orders the orbitals at the face may have been missed. In our tests with a U on six faces whose ions have a choice of orbitals, shaking lowered two surface energies, by 12 and 23%.", "The slab is bare and stoichiometric. A learned potential (PET-OMat) chose its cut and starting positions, from which r²SCAN relaxed it, with its middle held. A reconstruction may have been missed.", "The remaining notes are on the crystal's structure and ground state.", "r²SCAN can choose the wrong magnetic order, or give one to a crystal that really has none.", "r²SCAN puts the magnetic metals Cr, Fe and Co too low in energy beside many of their compounds, so this crystal's energy above the hull may be too high."], "caution": "The crystal's structure or ground state is in some doubt; see the notes after the results.", "structure": {"cell": {"a": 3.907, "b": 13.053, "c": 5.897}, "sites": [["Ca", "4a", 0, 0.168, 0], ["Fe", "4a", 0, 0.4571, 0.1395], ["O", "4a", 0, 0.4253, 0.4539], ["Se", "4a", 0, 0.1532, 0.4969]], "relaxed_in": "r²SCAN", "starting_structure": "a calculated one from the Open Quantum Materials Database", "slab": {"atoms": 24, "thickness_A": 19.6, "surface_cell": {"a": 3.91, "b": 5.9, "gamma": 90.0}}}, "values": {"surface_energy_J_per_m2": 0.71, "ionisation_energy_eV": 3.41, "electron_affinity_eV": 2.08, "ionisation_energy_hse06_eV": 4.66, "electron_affinity_hse06_eV": 1.63, "gap_at_face_eV": 1.04, "filled_surface_states_above_valence_top_eV": 0.29, "tensile_surface_stress_averaged_over_directions_N_per_m": 0.2, "outer_atoms_move_out_from_slab_middle_A": {"Ca": -0.27}, "moment_within_spheres_of_topmost_atoms_μB": {"Fe": 3.05}, "their_moment_within_spheres_in_the_crystal_μB": {"Fe": 3.03}}, "ground_state": {"method": "r²SCAN", "program": "dft", "energy_above_hull_meV_per_atom": 45, "magnetic_order": "antiferromagnetic"}, "notes_on_the_results": {"notes": ["The remaining notes are on the crystal's structure and ground state.", "Without a U, the gap in r²SCAN of a compound with moments on an open d shell can be several times too narrow."]}, "run_times": {"this_property": ["The learned potential PET-OMat, first guess at the structure, which DFT may not use (8 atoms): 15 s on 4 vCPUs (AMD EPYC).", "The learned potential PET-OMat, screening and relaxations of candidate slabs, 3 runs (at most 96 atoms): from 28 s (1 face) to 3.1 min (13 faces) on 16 vCPUs (AMD EPYC), summing to 4.4 min.", "r²SCAN relaxation in a fixed cell, 6 runs (spin-polarised, cell with vacuum): from 21 s (16 atoms, 15 k-points, 6 steps) to 86 s (40 atoms, 9 k-points, 5 steps) on 16 vCPUs (AMD EPYC), summing to 5.9 min.", "r²SCAN single point, 9 runs (spin-polarised, cell with vacuum): from 15 s (24 atoms, 6 k-points) to 94 s (48 atoms, 12 k-points) on 16 vCPUs (AMD EPYC), summing to 7.2 min.", "r²SCAN single point, 4 runs (spin-polarised): from 16 s (8 atoms, 108 k-points) to 53 s (8 atoms, 240 k-points) on 4 vCPUs (AMD EPYC), summing to 2.2 min.", "r²SCAN single point with band energies, 3 runs (spin-polarised, cell with vacuum): from 89 s (24 atoms, 40 k-points, bands at 33 k-points) to 4.0 min (48 atoms, 12 k-points, bands at 29 k-points) on 16 vCPUs (AMD EPYC), summing to 7.8 min.", "r²SCAN single point with band energies (8 atoms, 48 k-points, bands at 1 k-point, spin-polarised): 15 s on 4 vCPUs (AMD EPYC).", "HSE06 single point with band energies (8 atoms, 48 k-points, bands at 1 k-point, spin-polarised): 52 s on 16 vCPUs (Intel Xeon).", "HSE06 single point, 3 runs (spin-polarised, cell with vacuum): from 79 s (16 atoms, 15 k-points) to 2.6 min (32 atoms, 6 k-points) on 16 vCPUs (AMD EPYC), summing to 5.5 min.", "Together these used 8.6 vCPU-hours.", "These runs were for 3 cuts of its faces together."]}}